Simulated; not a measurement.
{"formula": "Mg5MnS6", "space_group": "C2/m", "property": "effective masses", "method": {"name": "r²SCAN without spin–orbit coupling or phonons, as the bare bands' conductivity masses, averaged over each edge's carriers at 300 K", "program": "The DFT code and BoltzTraP2 26.3.1", "known_error": "We have no test on magnets, whose masses depend strongly on the functional."}, "notes": ["A carrier's mass is the harmonic mean over directions.", "The distance to the next band is the least at one k-point, among the states within 0.1 eV of the edge.", "The masses are averaged over magnetic domains.", "The moments are held in their order, which a real crystal may have lost at 300 K. Another order, even of nearly the same energy, can halve or double a heavy mass.", "The remaining notes are on the crystal's structure and ground state.", "r²SCAN can choose the wrong magnetic order, or give one to a crystal that really has none."], "caution": "Some of these results are doubtful; see the notes after them.", "structure": {"cell": {"a": 6.372, "b": 11.037, "c": 6.371, "beta": 109.47}, "sites": [["Mg", "2a", 0, 0, 0], ["Mg", "4g", 0, 0.3338, 0], ["Mg", "4h", 0, 0.1668, 0.5], ["Mn", "2d", 0, 0.5, 0.5], ["S", "4i", 0.2499, 0, 0.7498], ["S", "8j", 0.25, 0.3333, 0.7499]], "relaxed_in": "r²SCAN", "starting_structure": "a calculated one from the Alexandria database"}, "values": {"electron_mass_mₑ": 2.2, "electron_masses_by_direction_mₑ": {"at 3° from c": 1.5, "along b": 2.3, "at 3° from the normal to the bc plane": 4.0}, "electron_density_of_states_mass_mₑ": 3.0, "effective_density_of_conduction_states_at_300_K_per_cm3": 1.3e+20, "distance_to_the_next_conduction_band_of_its_spin_eV": 0.01, "hole_mass_mₑ": 2.2, "hole_masses_by_direction_mₑ": {"along [101]": 1.7, "along b": 2.2, "along [10−1]": 2.8}, "hole_density_of_states_mass_mₑ": 2.8, "effective_density_of_valence_states_at_300_K_per_cm3": 1.2e+20, "distance_to_the_next_valence_band_of_its_spin_eV": 0.04}, "ground_state": {"method": "r²SCAN", "program": "dft", "energy_above_hull_meV_per_atom": 13, "magnetic_order": "antiferromagnetic"}, "notes_on_the_results": {"notes": ["HSE06 puts a band edge in another valley, so the masses may differ from these.", "The magnetic cell is twice as large as the crystal's primitive cell. That folds the bands, so the next band can be the same one, brought from another wavevector.", "The remaining notes are on the crystal's structure and ground state.", "Without a U, the gap in r²SCAN of a compound with moments on an open d shell can be several times too narrow."]}, "run_times": {"this_property": ["r²SCAN single point with band energies, 5 runs (24 atoms, 96 k-points, spin-polarised): from 34 s (bands at 74 k-points) to 94 s (bands at 320 k-points) on 16 vCPUs (AMD EPYC), summing to 6.2 min.", "BoltzTraP2, band interpolation and Boltzmann transport (24 atoms, 12 bands, 591 irreducible k-points): 7 s on 4 vCPUs (Intel Xeon).", "Together these used 1.7 vCPU-hours."]}}